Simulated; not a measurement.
{"material": "amorphous Cu₄₄Zr₂₉Ni₁₆B₁₁", "nominal_atomic_percent": {"B": 11.0, "Cu": 44.0, "Ni": 16.0, "Zr": 29.0}, "how_its_cells_were_made": "The learned potential PET-MAD-S 1.6 cooled 6 melts of about 100 atoms (starting temperature 3400 to 3700 K) at 92 to 100 K/ps, with its pressure corrected to DFT's, to 45% of their starting temperature, and then to 300 K in a few ps. VASP, in r²SCAN at one k-point, without spin, then relaxed each glass's atoms and volume at 0 K. So fast a quench leaves more disorder than a real glass has, and the composition may really crystallise or unmix.", "cell": "Number 4 of 6. One cell's values scatter about the glass's.", "atoms_in_the_cell": {"B": 11, "Cu": 45, "Ni": 16, "Zr": 30}, "structure": {"method": "A learned potential's quench, relaxed in r²SCAN by VASP.", "cubic_cell_side_angstrom": 11.279, "positions_angstrom": {"B": [[5.9, 8.45, 6.55], [8.37, 1.89, 9.39], [5.73, 9.86, 10.79], [0.52, 0.76, 9.46], [9.88, 8.83, 10.05], [6.24, 2.4, 0.84], [10.72, 7.63, 10.85], [3.67, 5.31, 5.94], [7.48, 5.5, 3.14], [0.65, 2.33, 5.66], [4.12, 10.29, 2.69]], "Cu": [[7.88, 9.63, 2.12], [1.62, 4.44, 0.77], [1.0, 7.93, 5.86], [10.18, 6.94, 6.61], [8.04, 3.38, 0.01], [9.16, 4.73, 6.83], [7.57, 0.52, 4.62], [5.82, 0.09, 6.28], [4.96, 1.99, 7.3], [2.02, 5.36, 9.32], [2.52, 4.38, 3.4], [9.08, 3.86, 9.2], [3.06, 7.8, 9.49], [1.57, 0.71, 4.51], [0.01, 0.18, 2.19], [10.37, 9.07, 2.18], [3.13, 1.08, 2.64], [3.76, 4.13, 7.99], [5.56, 4.26, 6.39], [11.13, 5.18, 8.15], [6.69, 5.63, 10.52], [8.52, 7.38, 2.96], [1.44, 7.08, 0.11], [0.28, 9.83, 4.1], [4.26, 0.43, 4.6], [8.46, 5.57, 1.09], [5.87, 2.45, 4.74], [7.6, 9.35, 9.85], [1.42, 8.01, 2.53], [8.96, 9.43, 4.27], [7.11, 5.07, 8.06], [2.88, 8.7, 7.24], [10.68, 7.41, 4.12], [7.59, 4.29, 4.98], [3.23, 3.41, 10.39], [11.08, 5.46, 10.55], [9.42, 10.28, 0.3], [10.38, 4.11, 1.14], [8.96, 0.44, 2.44], [6.7, 0.6, 8.69], [4.43, 7.45, 5.54], [8.68, 7.99, 0.46], [10.53, 6.75, 1.41], [2.49, 6.6, 4.45], [0.71, 5.64, 2.76]], "Ni": [[6.96, 7.78, 8.11], [9.34, 8.57, 8.12], [10.42, 9.41, 6.22], [3.12, 6.25, 1.97], [5.64, 9.81, 1.48], [2.22, 6.13, 7.02], [3.37, 11.22, 6.78], [4.13, 8.15, 2.94], [5.66, 7.89, 10.34], [2.1, 10.31, 2.19], [0.74, 3.21, 9.88], [9.83, 3.16, 5.07], [2.35, 10.42, 9.24], [6.31, 4.51, 1.46], [1.55, 3.66, 7.21], [9.58, 5.13, 3.42]], "Zr": [[3.99, 5.81, 11.08], [0.65, 9.96, 11.05], [3.5, 8.95, 0.5], [4.43, 0.63, 11.18], [8.9, 6.55, 9.43], [0.89, 10.92, 7.06], [5.88, 3.17, 9.75], [4.93, 9.88, 8.53], [0.33, 4.95, 5.38], [5.09, 5.37, 3.93], [1.72, 1.59, 0.44], [2.8, 9.51, 4.68], [3.15, 2.85, 5.34], [0.58, 7.9, 8.66], [7.68, 6.83, 5.54], [10.2, 1.73, 11.13], [7.71, 2.32, 6.92], [8.14, 3.04, 2.71], [10.74, 2.35, 7.79], [0.36, 2.77, 3.08], [7.41, 0.55, 11.26], [10.09, 0.68, 5.06], [6.24, 7.15, 1.59], [4.86, 6.56, 7.98], [7.84, 9.88, 6.71], [9.59, 11.02, 8.87], [6.06, 9.27, 4.23], [5.94, 0.8, 2.62], [4.14, 3.29, 1.71], [2.65, 1.63, 8.57]]}}, "density": {"method": "The volume that VASP's r²SCAN gave after the learned potential's quench.", "known_error": "Against 31 measured amorphous metals it was 3% high on average, and its root-mean-square error in a change was 9%.", "g_per_cm3": 7.7}, "resistivity": {"method": "Calculated by the Kubo–Greenwood formula, in r²SCAN without spin, by our plane-wave PAW DFT code, at 500 eV on a shifted 3×3×3 mesh. The formula's delta function is broadened to a half-width of 0.1 eV at 1/e of its height. The conductivity is averaged over the axes. The structure is VASP's relaxed one, with no thermal motion, so the temperature enters only by the Fermi function. Spin–orbit coupling, localisation beyond the cell, and a real sample's impurities, voids and surfaces are left out.", "known_error": "It narrowly missed our bar on 93 measured amorphous metals with under 40% of Mn, Fe and Co. It was about 10% low on average, and the root-mean-square error of the logarithm was 26% (32% among films), against 53% for one constant. By a split made afterwards, the 71 that are based on transition metals give 21% against 28%, with 83% of clearly different pairs in the right order, where our bar is 85%. All ten that measure over 300 µΩ cm came out at 0.4 to 0.7 of that. Only one of the 93 held nitrogen, and none was a boride or phosphide of an early transition metal.", "at_300_k_microohm_cm": 165.0, "at_other_broadenings_microohm_cm": {"0.05 eV": 173.0, "0.2 eV": 169.0, "0.4 eV": 171.0}, "notes_on_the_results": {"cautions": ["Among the checked alloys that were calculated at 100 to 200 µΩ cm, one constant did as well as this method (22%), so a small difference from another such alloy may not be real."]}}, "density_of_states": {"method": "Our sums over the same levels, in r²SCAN without spin, by our plane-wave PAW DFT code, each broadened by exp(−x²/s²) with s = 0.15 eV, and counting both spins.", "known_error": "It wasn't checked against measurements. A measured Sommerfeld coefficient is larger than the bare one, by the electrons' coupling to vibrations and spins.", "at_the_fermi_level_per_ev_and_atom": 0.6}, "run_times": ["r²SCAN ground state and Kubo–Greenwood sums in our DFT code (102 atoms): 279 s on 16 vCPUs (AMD EPYC)."]}